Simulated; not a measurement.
{"formula": "Cr3O8", "space_group": "P-1", "property": "one free layer's structure and bands, and the energy to peel it off the crystal", "method": {"name": "r²SCAN+U+rVV10 (U = 1 eV on Cr), with HSE06 for the gap that is marked so", "program": "dft", "known_error": "Layers with moments or a Hubbard U are all but untested against measurement, and in our tests of r²SCAN+rVV10 on others its exfoliation energies lay within the wide scatter of measurements for three crystals and 35% under the one measurement for a fourth, the gaps of 11 monolayers were on average a fifth narrower than tunnelling spectra give on a substrate (which itself narrows them), and the ionisation energies of three dichalcogenides were within 0.15 eV of the usual values on a substrate, so that with the narrow gaps their affinities came out 0.4 to 0.6 eV too large, while wide-gap BN's ionisation energy was 1.5 eV too small. Those tests were all without HSE06."}, "notes": ["The gap is called direct or indirect in the zone of the layer's magnetic cell.", "Here k is in the reciprocal vectors of the layer's cell.", "The layer's gap and levels depend on the Hubbard U, and on the program: in our tests on three such layers, two programs' gaps differed by 0.03 to 0.5 eV.", "The layer's values leave out spin–orbit coupling.", "The free layer keeps the order of spins that it has within the crystal, and no other was tried.", "The layer was relaxed with about 14 Å of vacuum between its images, keeping its symmetry, and wasn't tested for distortions or unstable vibrations. Its cell is converged to about 0.3% by its stress, with any steps made between relaxations in fixed cells.", "The space group and the ground state are the bulk crystal's, as are the sizes of the errors in the later notes, though their warnings about the method hold for the layer too.", "The remaining notes are on the crystal's structure and ground state.", "The crystal's structure is within 0.1 Å of space group C2/m.", "r²SCAN+U+rVV10 can choose the wrong magnetic order, or give one to a crystal that really has none.", "With a U, an order of the d orbitals can distort a crystal far more than it really does."], "caution": "Some of these results are doubtful; see the notes after them.", "structure": {"free_layer": {"layer_group_in_its_standard_setting": "c2/m11", "cell": {"a": 5.549, "b": 9.58, "gamma": 90.64}, "columns": ["element", "x", "y", "height_Å", "moment_within_its_sphere_μB"], "atoms": [["Cr", 0.4995, 0.1668, -0.637, 0.03], ["Cr", 0.9995, 0.6668, -0.637, -0.03], ["Cr", 0.0, 0.0, 0.0, 1.71], ["Cr", 0.5, 0.5, 0.0, -1.71], ["Cr", 0.0005, 0.3332, 0.637, -0.03], ["Cr", 0.5005, 0.8332, 0.637, 0.03], ["O", 0.2473, 0.5839, -1.111, 0.03], ["O", 0.7473, 0.0839, -1.111, -0.03], ["O", 0.4975, 0.3373, -1.086, 0.05], ["O", 0.9975, 0.8373, -1.086, -0.05], ["O", 0.2402, 0.0819, -1.084, -0.06], ["O", 0.7402, 0.5819, -1.084, 0.06], ["O", 0.4989, 0.8334, -0.913, -0.01], ["O", 0.9989, 0.3334, -0.913, 0.01], ["O", 0.0011, 0.6666, 0.913, 0.01], ["O", 0.5011, 0.1666, 0.913, -0.01], ["O", 0.2598, 0.4181, 1.084, 0.06], ["O", 0.7598, 0.9181, 1.084, -0.06], ["O", 0.0025, 0.1627, 1.086, -0.05], ["O", 0.5025, 0.6627, 1.086, 0.05], ["O", 0.2527, 0.9161, 1.111, -0.03], ["O", 0.7527, 0.4161, 1.111, 0.03]], "relaxed_in": "r²SCAN+U+rVV10 (U = 1 eV on Cr)"}, "bulk_crystal": {"cell": {"a": 5.297, "b": 5.378, "c": 5.534, "alpha": 103.94, "beta": 106.09, "gamma": 117.12}, "sites": [["Cr", "1a", 0, 0, 0], ["Cr", "2i", 0.4101, 0.2621, 0.6697], ["O", "2i", 0.2088, 0.4486, 0.1617], ["O", "2i", 0.2278, 0.4204, 0.655], ["O", "2i", 0.2825, 0.0474, 0.8421], ["O", "2i", 0.2863, 0.0413, 0.3265]], "relaxed_in": "r²SCAN+U+rVV10 (U = 1 eV on Cr)", "starting_structure": "a calculated one from the Alexandria database"}}, "values": {"exfoliation_energy_meV_per_Å2": 22.7, "exfoliation_energy_meV_per_atom": 55, "layer_band_gap_eV": 0.78, "layer_gap_is_direct": null, "layer_least_direct_gap_eV": 0.82, "layer_least_direct_gap_at": "a point near k = (0.22, −0.49)", "layer_band_gap_hse06_eV": 1.99, "layer_ionisation_energy_eV": 8.28, "layer_electron_affinity_eV": 7.5, "layer_magnetic_order": "antiferromagnetic", "layer_thickness_between_outermost_nuclei_Å": 2.22, "layer_strain_when_freed_percent": {"least": -0.5, "greatest": -0.1}, "layer_spacing_in_the_crystal_Å": 4.55, "shortest_contact_between_layers_Å": 2.76}, "ground_state": {"method": "r²SCAN+U+rVV10", "program": "dft", "energy_above_hull_meV_per_atom": 149, "magnetic_order": "antiferromagnetic"}, "notes_on_the_results": {"notes": ["The layer's gap comes out indirect, with its valence top at a point near k = (0.33, 0) and its conduction bottom at a point near k = (0.3, −0.5), but by under 0.1 eV, too little for the method to settle.", "In HSE06, by the DFT code, at the same positions and without spin–orbit coupling, the layer's gap is 1.99 eV. The crystal's gap in HSE06 is 1.97 eV.", "The cell given is the layer's magnetic one, with 2 times the area of its chemical cell.", "Its electrons with a Hubbard U keep the orbitals that they fill in the crystal.", "The shortest contact between the crystal's layers is Cr–O, which may be partly a chemical bond, unlike those in the van der Waals crystals of our tests.", "The remaining notes are on the crystal's structure and ground state.", "The crystal's relaxation began in space group C2/m with 11 atoms in the primitive cell, and didn't keep that symmetry.", "Another structure of this formula, one from Alexandria in space group Pnnm, lies 58 meV per atom below the crystal.", "Against the structure on which the magnetic orders were first compared, the lowest one's relaxation strains the crystal by up to 1.2%.", "In our tests on oxides of tetravalent or pentavalent Cr, so narrow a gap in r²SCAN with a U was typically a quarter of HSE06's. So it may be several times too narrow, though the only one that we could set against measurement was too wide."]}, "run_times": {"this_property": ["r²SCAN+U+rVV10 single point, 8 runs (22 atoms, spin-polarised): from 17 s (192 k-points) to 38 s (24 k-points, cell with vacuum) on 16 vCPUs, summing to 3.2 min.", "r²SCAN+U+rVV10 relaxation in a fixed cell, 5 runs (22 atoms, 24 k-points, spin-polarised, cell with vacuum): from 44 s (5 steps) to 60 s (7 steps) on 16 vCPUs, summing to 4.4 min.", "r²SCAN+U+rVV10 single point with band energies, 2 runs (22 atoms, 24 k-points, spin-polarised, cell with vacuum): 2.3 min (bands at 129 k-points) and 2.5 min (bands at 170 k-points) on 16 vCPUs (AMD EPYC).", "HSE06 single point with band energies (22 atoms, 6 k-points, bands at 5 k-points, spin-polarised, cell with vacuum): 47 s on 32 vCPUs (Intel Xeon).", "HSE06 single point with band energies (22 atoms, 32 k-points, bands at 5 k-points, spin-polarised): 48 s on 16 vCPUs (AMD EPYC).", "Together these used 3.9 vCPU-hours."]}}